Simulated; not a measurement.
{"formula": "GeS", "space_group": "Pnma", "property": "orbital make-up of the electronic states", "method": {"name": "r²SCAN+rVV10, with Löwdin's projections of the states", "program": "our DFT code", "known_error": "In our tests on 61 crystals, our DFT code and VASP agreed within 0.05 eV on a centre and 1 point on a share nine times in ten, but another choice of orbitals often changes a share by 10 to 60% of itself, and typically moves a centre by 0.1 eV, or by 0.3 for an early metal's d and 0.7 for a metal's p."}, "notes": ["Our DFT code projects the states on free atoms' orbitals, made orthogonal by Löwdin's method, and our own script averages over energy, so counts and shares are approximate.", "A shell's centre is the mean energy of the middle 80% of its filled states, over all its element's atoms, and its marks are the means around their 10% and 90% points. Its count includes its share of the bonds, so a formally empty shell has one too.", "Energies are from the valence-band top, and states are counted down to −17 eV. A shell may have gaps between its marks, so its centre is a mean and needn't be a level. Weight in a distant band can pull a mark far out, and the centre too.", "The shares of the highest filled and the lowest empty state are means over any states that are degenerate with them. Those within 0.3 eV can differ, since a flatter band nearby can outweigh that state.", "The rest of the states lies in shells that aren't named, such as most elements' outer s, or in no orbital, as between the atoms.", "The remaining notes are on the crystal's structure and ground state.", "The gap in r²SCAN+rVV10 is typically 20 to 30% too narrow, by our tests."], "structure": {"cell": {"a": 10.574, "b": 3.604, "c": 4.424}, "sites": [["Ge", "4c", 0.1244, 0.25, 0.1302], ["S", "4c", 0.3476, 0.25, 0.9902]], "relaxed_in": "r²SCAN+rVV10", "starting_structure": "a measured one from the Crystallography Open Database"}, "values": {"filled_shells": {"Ge 4s": {"electrons_per_atom": 1.8, "centre_eV": -6.79, "lower_mark_eV": -11.9, "upper_mark_eV": -1.0}, "Ge 4p": {"electrons_per_atom": 2.0, "centre_eV": null, "lower_mark_eV": null, "upper_mark_eV": -1.3}, "S 3p": {"electrons_per_atom": 4.4, "centre_eV": -3.56, "lower_mark_eV": -7.6, "upper_mark_eV": -1.1}}, "shares_within_0.3_eV_of_the_valence_band_top_percent": {"S 3p": 58, "Ge 4s": 27, "Ge 4p": 13, "the rest": 2}, "shares_within_0.3_eV_of_the_conduction_band_bottom_percent": {"Ge 4p": 60, "S 3p": 16, "Ge 4s": 8, "the rest": 16}, "shares_of_the_highest_filled_state_percent": {"S 3p": 63, "Ge 4s": 23, "Ge 4p": 12, "the rest": 2}, "shares_of_the_lowest_empty_state_percent": {"Ge 4p": 67, "S 3p": 10, "Ge 4s": 9, "the rest": 14}}, "ground_state": {"method": "r²SCAN+rVV10", "program": "our DFT code", "energy_above_hull_meV_per_atom": 20, "magnetic_order": "none"}, "notes_on_the_results": {"notes": ["Part of Ge 4p lies far down, among the s bands, which pull its lower mark down to −13.2 eV, and can pull its centre too, which comes out at −4.54 eV, so neither is given as a value."]}, "run_times": {"this_property": ["Our DFT code, r²SCAN+rVV10 single point with density of states (8 atoms, 126 k-points, 1,170-point k-mesh for the density of states): 15 s on 16 vCPUs (AMD EPYC)."]}}